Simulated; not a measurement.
{"formula": "KOsF6", "space_group": "R-3", "property": "lattice thermal conductivity", "of": {"temperature_K": 300}, "method": {"name": "the phonons' Boltzmann equation with three-phonon, four-phonon and isotope scattering but none by spins, and wave-like tunnelling between branches, on forces from r²SCAN", "program": "The DFT code, phono3py 4.13 and FourPhonon 1.3, with our own scripts for the force constants", "known_error": "In our tests near 300 K, some in PBEsol, crystals that were too anharmonic for this method or had imaginary modes came out at 0.3 to 4 times the measured value."}, "notes": ["The forces are those of the antiferromagnetic state that was calculated, at 0 K. Heat that the spins carry is left out, and so is their scattering of phonons. That scattering would lower the lattice's part, above all where the spins are disordered. In our test at 300 K, MnF₂, MnO and MnTe, and NiO and Fe₂O₃ with a U, came out at 0.7 to 1.4 times their measured conductivities, but Cr₂O₃ at 3.4 times.", "Wavevectors q are in the reciprocal axes of the conventional cell.", "The values leave out spin–orbit coupling.", "The remaining notes are on the crystal's structure and ground state.", "With spin–orbit coupling a gap in r²SCAN is usually too narrow, so it needn't be nearer the real one than the gap without.", "The magnetic orders were compared without spin–orbit coupling, which is strong on Os, and can change which is lowest.", "r²SCAN can choose the wrong magnetic order, or give one to a crystal that really has none."], "caution": "Some of these results are doubtful; see the notes after them.", "values": {"conductivity_W_per_m_K": null}, "structure": {"cell": {"a": 7.423, "c": 7.359}, "sites": [["K", "3a", 0, 0, 0], ["Os", "3b", 0, 0, 0.5], ["F", "18f", 0.0627, 0.2284, 0.6529]], "relaxed_in": "r²SCAN", "starting_structure": "a measured one from the Crystallography Open Database"}, "ground_state": {"method": "r²SCAN", "program": "dft", "energy_above_hull_meV_per_atom": 0, "magnetic_order": "antiferromagnetic"}, "notes_on_the_results": {"notes": ["The conductivity isn't settled, since at 300 K the calculated widths of its phonons are on average 13.3% of their frequencies, and we trust this perturbation theory only up to 8%. Without four-phonon scattering, whose calculated rates are unsure once they are so high, the mean width would be 3.8%. The fitted force constants give no imaginary phonon.", "The solution itself came to 0.57 W/(m K), as a mean over directions. That and the figures below may be far off, and count as no values. In our tests, crystals that were too anharmonic mostly came out at 0.4 to 0.9 times their measured conductivities, but CuI at 4 times. The force constants were fitted to the forces in 84 randomly displaced supercells, with Born charges found by perturbation theory with PBEsol+U, on the crystal as relaxed in that, with a U of 2.5 eV on Os.", "By direction, the solution came to 0.59 W/(m K) in the plane of a and b, and 0.52 along c.", "The heat capacity is 2.35 MJ/(m³ K). In displacements as large as classical thermal motion's, the cubic forces are 19% of the harmonic ones. The strongest bonds set that figure, which says little of a loosely held atom. Over all the modes, most of which carry little heat, the phonons' widths are on average 13.3% of their frequencies, and would be 3.8% without four-phonon scattering. Four-phonon collisions make 44% of the scattering of those that carry the heat.", "Half of the heat is carried by phonons below 40 cm⁻¹, and nine tenths below 261, in a spectrum that reaches 676 and whose widest gap runs from 281 to 600. Half is carried by free paths of over 2.1 nm, in modes that hold 2.4% of the heat capacity. Half is carried by phonons that are faster than 1.3 km/s, and half by those that live longer than 1.6 ps. These medians follow whichever modes still carry the heat, so more scattering can raise them.", "By frequency, in steps of 100 cm⁻¹ from zero, the shares of the heat are 73, 2, 18, 0, 0, 0 and 7%. By branch, counted from the lowest at each wavevector, the first 6 carry 23, 21, 24, 2, 1 and 1%, and the other 18 together 28%.", "These are the 8 modes with the largest shares of the heat on this mesh of 1,323 wavevectors, each with its number of equivalent wavevectors, its frequency, speed and lifetime, and their joint share: branch 3 at q = (1/7, 0, 0), ×6, 21 cm⁻¹, 2.8 km/s, 4.1 ps, 2.9%; branch 3 at q = (1/7, 0, 1/9), ×6, 24 cm⁻¹, 2.6 km/s, 5.0 ps, 2.5%; branch 1 at q = (1/7, 0, 0), ×6, 9 cm⁻¹, 1.2 km/s, 16 ps, 2.3%; branch 2 at q = (1/7, 0, 0), ×6, 12 cm⁻¹, 1.7 km/s, 7.8 ps, 2.0%; branch 3 at q = (0, 1/7, 1/9), ×6, 23 cm⁻¹, 2.5 km/s, 4.3 ps, 1.9%; branch 1 at q = (0, 1/7, 1/9), ×6, 15 cm⁻¹, 1.6 km/s, 7.1 ps, 1.4%; branch 2 at q = (0, 0, 1/9), ×2, 7 cm⁻¹, 1.3 km/s, 34 ps, 1.2%; branch 1 at q = (0, 0, 1/9), ×2, 7 cm⁻¹, 1.3 km/s, 34 ps, 1.2%. The modes nearest Γ also stand for the longer waves that the mesh misses, so their shares, and those of the lowest frequencies, depend on the mesh. The four-phonon rates are sampled at random, so the lifetime and share of a mode that is scattered mostly that way can be far off.", "It would be 101% higher without four-phonon scattering, the same with one isotope of each element, and the same by relaxation times. The rise without four-phonon scattering is more than those collisions' share suggests, partly since it rests on modes with little other scattering, which are sampled coarsely. Tunnelling between modes gives 38% of it, or 0.22 W/(m K), which is left out of the shares of the heat above. Our own correction for the longest sound waves, which phono3py's mesh samples poorly, gives 5% of the conductivity. In grains of 100 nm, whose walls scatter every phonon, it is 0.55 W/(m K), or 96% as much. That includes 0.22 W/(m K) of tunnelling, which was calculated again with the walls' scattering added to the modes' widths. Of the heat in those grains, tunnelling aside, half is carried below 40 cm⁻¹ and nine tenths below 262, and the lowest three branches carry 66%. With tunnelling, the conductivity within such a grain is 0.57 W/(m K) along a, 0.57 along b and 0.50 along c. Tunnelling isn't calculated again for the mean values without four-phonon scattering and with one isotope of each element, but is held at 0.22 W/(m K).", "By the fitted force constants, the lowest optical mode at Γ is 81 cm⁻¹, moving the atoms mostly perpendicular to c, with 100% of its kinetic energy on F; and the lowest mode of the waves that double the cell, at q = (1/2, 0, 1/2), is 36 cm⁻¹, moving the atoms mostly perpendicular to c, with 63% of its kinetic energy on Os and 37% on F. Under 40 cm⁻¹ the fit can be off by tens of cm⁻¹, and can hide a weak instability. A mode can be low because its atoms are heavy, so these shares needn't show which atom is held most loosely.", "At 300 K its phonons are strongly damped. Heat then also shifts their frequencies, which is left out, and can change the value by a third or more.", "A separate calculation of its harmonic spectrum, by frozen waves, found no imaginary mode at its own wavevectors.", "The remaining notes are on the crystal's structure and ground state.", "Without a U, the gap in r²SCAN of a compound with moments on an open d shell can be several times too narrow."]}, "run_times": {"this_property": ["Drawing of randomly displaced supercells: 4 s on 4 vCPUs (AMD EPYC).", "r²SCAN single point, 68 runs (spin-polarised): from 12 s (48 atoms, 4 k-points) to 2.6 min (80 atoms, 2×2×2 k-mesh) on 4 vCPUs, summing to 50 min.", "r²SCAN single point, 20 runs (spin-polarised): from 10 s (48 atoms, 4 k-points) to 27 s (80 atoms, 4 k-points) on 16 vCPUs, summing to 5.1 min.", "PBEsol+U single point, 2 runs (16 atoms, spin-polarised): 6 s (50 k-points) and 11 s (162 k-points) on 4 vCPUs.", "PBEsol+U relaxation (16 atoms, 50 k-points, spin-polarised, 7 steps): 9 s on 4 vCPUs (Intel Xeon 6975P-C).", "PBEsol+U single point with band energies, 2 runs (16 atoms, 162 k-points, spin-polarised): 11 s (bands at 21 k-points) and 33 s (bands at 48 k-points) on 4 vCPUs (Intel Xeon 6975P-C).", "PBEsol+U DFPT permittivity and Born charges with their ground state (16 atoms, 4×4×4 k-mesh, 4×4×4 k-mesh for the field's response in a reduced basis, spin-polarised): 48 s on one H100 GPU.", "phono3py and FourPhonon, phonon Boltzmann transport with three-phonon scattering and randomly sampled four-phonon processes, after a fit of force constants to given forces (8 atoms, 1,323 three-phonon q-points): 2.9 min on 16 vCPUs (AMD EPYC).", "Together these used 5.5 vCPU-hours and 48 s of an H100."]}}